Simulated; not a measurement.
{"formula": "VO2", "space_group": "C2/m", "property": "surface energy and work function", "of": {"face": "(1 0 0)", "termination": "O, with V at 0.47 Å and 2 O at 0.87 Å beneath it as cut"}, "method": {"name": "r²SCAN on a slab", "program": "dft", "known_error": "In our r²SCAN tests on four faces of Fe and Ni, work functions were 0.25 to 1.0 eV too low, and Fe's mean surface energy matched measurement; other magnets' are untested."}, "notes": ["The slab was started in the crystal's magnetic order, and no other was tried at the face.", "The surface stress is rough: in our test on one face of a metal, it went from 0.8 to 1.9 N/m with the mesh and the thickness.", "The moments are sizes, for each element's outermost atoms, however deep those lie. Each is within a sphere whose radius is about 0.4 of its atom's shortest bond, so a change in that bond at the face changes the value by that alone.", "The cut breaks 8.5 V–O (1.87 Å) bonds per nm², for the two new faces together.", "The slab's atoms weren't shaken in DFT, so any distortion that orders the orbitals at the face may have been missed. In our tests with a U on six faces whose ions have a choice of orbitals, shaking lowered two surface energies, by 12 and 23%.", "The slab is bare and stoichiometric. A learned potential (PET-OMat) chose its cut and starting positions, from which r²SCAN relaxed it. A reconstruction may have been missed, and no other thickness was tried.", "The remaining notes are on the crystal's structure and ground state.", "Without a U, r²SCAN can turn an insulating oxide or halide with moments into a metal.", "r²SCAN can give a metal moments that are too large, or that the real one lacks, and can choose the wrong order."], "caution": "Some of these results are doubtful; see the notes after them.", "values": {"surface_energy_J_per_m2": 0.82, "work_function_eV": 5.22, "tensile_surface_stress_averaged_over_directions_N_per_m": -1.2, "outer_atoms_move_out_from_slab_middle_A": {"O": -0.04}, "moment_within_spheres_of_topmost_atoms_μB": {"V": 0.74}, "their_moment_within_spheres_in_the_crystal_μB": {"V": 1.05}}, "measured": ["Measured on VO2 (P21/c): work function 4.81 eV."], "structure": {"cell": {"a": 11.998, "b": 3.655, "c": 6.439, "beta": 106.64}, "sites": [["V", "4i", 0.1012, 0, 0.1896], ["V", "4i", 0.1927, 0, 0.7706], ["O", "4i", 0.0607, 0, 0.8715], ["O", "4i", 0.1346, 0, 0.5068], ["O", "4i", 0.2693, 0, 0.1582], ["O", "4i", 0.3624, 0, 0.7905]], "relaxed_in": "r²SCAN", "starting_structure": "a measured one from the Crystallography Open Database", "slab": {"atoms": 24, "thickness_A": 11.5, "surface_cell": {"a": 3.66, "b": 6.44, "gamma": 90.0}}}, "ground_state": {"method": "r²SCAN", "program": "dft", "energy_above_hull_meV_per_atom": 0, "magnetic_order": "ferromagnetic"}, "notes_on_the_results": {"notes": ["In r²SCAN+U (U = 1 eV on V) the crystal is a metal. Here it's relaxed and cut without the U, which our slabs keep only for closed shells, or for magnets with a clear gap. The slab's d or f electrons may still have settled in other orbitals than the crystal's, which isn't checked directly."]}, "run_times": {"this_property": ["The learned potential PET-OMat, first guess at the structure, which DFT may not use (12 atoms): 8 s on 4 vCPUs (Intel Xeon).", "The learned potential PET-OMat, screening and relaxations of candidate slabs, 3 runs (at most 96 atoms): from 75 s (1 face) to 5.4 min (14 faces) on 16 vCPUs, summing to 8.3 min.", "r²SCAN relaxation in a fixed cell, 4 runs (spin-polarised, cell with vacuum): from 28 s (24 atoms, 60 k-points, 7 steps) to 5.1 min (72 atoms, 24 k-points, 13 steps) on 16 vCPUs (AMD EPYC), summing to 7.9 min.", "r²SCAN single point, 4 runs (spin-polarised, cell with vacuum): from 35 s (24 atoms, 135 k-points) to 3.2 min (72 atoms, 45 k-points) on 16 vCPUs (AMD EPYC), summing to 5.7 min.", "r²SCAN single point, 2 runs (12 atoms, spin-polarised): 5 s (1,485 k-points) and 5 s (1,620 k-points) on one H100 GPU.", "r²SCAN single point (12 atoms, 1,620 k-points, spin-polarised): 2.0 min on 4 vCPUs (AMD EPYC 9R45).", "Together these used 6.0 vCPU-hours and 9 s of an H100.", "These runs were for 4 cuts of its faces together."]}}